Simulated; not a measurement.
{"formula": "Y3MgO", "space_group": "Pm-3m", "property": "phonon spectrum", "method": {"name": "harmonic phonons by finite displacements in r²SCAN", "program": "The DFT code for the forces and phonopy 4.13 for the interpolation, with our own scripts for the force constants and sums", "known_error": "In our tests on crystals that r²SCAN makes metals without moments, the entropy at 298 K was typically 2% from the measured one and at worst 13% too low (13 crystals), the highest optical frequency at Γ, without any longitudinal shift, typically 4% and at worst 14% (14), and the zone's boundary wasn't tested."}, "notes": ["The force constants are from frozen waves at 6 distinct wavevectors, on a superlattice that is at least 16 Å across.", "The electrons are smeared by 0.15 eV, which weakens any anomaly that comes from the Fermi surface.", "The sums over the modes are given whether or not the crystal survives to each temperature, and leave out anharmonicity, thermal expansion and the electrons' part.", "The k-points can move a metal's low modes far: in our tests a denser mesh raised one by half in one metal, and made a large imaginary one real in another.", "An instability that the Fermi surface causes between the calculated wavevectors could be missed, as could a weak one to a uniform strain.", "The Debye temperature is that of a Debye spectrum with the same mean frequency, and can lie far from the usual one, which rests on the sound waves.", "The dispersion's lines are in the reciprocal axes of the conventional cell, and run from Γ up to the wave that doubles the primitive cell. A point with * is interpolated, which is least sure for the lowest branches, and can make a real mode imaginary."], "structure": {"cell": {"a": 4.835}, "sites": [["Y", "3c", 0, 0.5, 0.5], ["Mg", "1a", 0, 0, 0], ["O", "1b", 0.5, 0.5, 0.5]], "relaxed_in": "r²SCAN", "starting_structure": "a calculated one from the Alexandria database"}, "values": {"has_imaginary_modes": false, "highest_frequency_cm-1": 355, "optical_frequencies_at_gamma_cm-1": [131, 131, 131, 189, 189, 189, 216, 216, 216, 355, 355, 355], "frequencies_at_zone_boundary_cm-1": {"R": [47, 47, 47, 137, 137, 152, 152, 152, 225, 225, 225, 225, 305, 305, 305], "M": [65, 113, 113, 116, 116, 131, 133, 149, 196, 217, 221, 221, 318, 325, 325], "X": [101, 101, 116, 116, 116, 127, 162, 169, 169, 220, 220, 226, 332, 332, 347]}, "dispersion_cm-1": {"(ζ, 0, 0)": {"ζ = 0": [0, 0, 0, 131, 131, 131, 189, 189, 189, 216, 216, 216, 354, 354, 354], "ζ = 1/8*": [31, 31, 46, 129, 131, 131, 186, 186, 187, 217, 217, 218, 350, 350, 355], "ζ = 1/4*": [61, 61, 85, 124, 129, 129, 180, 180, 180, 218, 218, 222, 342, 342, 353], "ζ = 3/8*": [86, 86, 114, 119, 123, 123, 169, 172, 172, 220, 220, 225, 334, 334, 350], "ζ = 1/2": [101, 101, 116, 116, 116, 127, 162, 169, 169, 220, 220, 226, 332, 332, 347]}, "(ζ, ζ, 0)": {"ζ = 0": [0, 0, 0, 131, 131, 131, 189, 189, 189, 216, 216, 216, 354, 354, 354], "ζ = 1/8*": [36, 43, 68, 126, 131, 131, 180, 184, 189, 217, 217, 219, 346, 350, 351], "ζ = 1/4": [64, 79, 111, 115, 128, 133, 160, 168, 187, 217, 220, 223, 331, 339, 341], "ζ = 3/8*": [72, 103, 104, 117, 121, 143, 147, 147, 191, 217, 221, 223, 321, 329, 329], "ζ = 1/2": [65, 113, 113, 116, 116, 131, 133, 149, 196, 217, 221, 221, 318, 325, 325]}, "(ζ, ζ, ζ)": {"ζ = 0": [0, 0, 0, 131, 131, 131, 189, 189, 189, 216, 216, 216, 354, 354, 354], "ζ = 1/8*": [47, 47, 83, 124, 130, 130, 178, 178, 191, 218, 218, 220, 346, 346, 348], "ζ = 1/4*": [78, 78, 101, 125, 125, 135, 155, 155, 195, 219, 219, 222, 326, 326, 333], "ζ = 3/8*": [66, 66, 67, 131, 131, 149, 149, 149, 213, 222, 222, 223, 310, 310, 315], "ζ = 1/2": [47, 47, 47, 137, 137, 152, 152, 152, 225, 225, 225, 225, 305, 305, 305]}}, "density_of_states": {"bin_width_cm-1": 20, "percent_of_modes": [0, 0, 2, 6, 7, 9, 13, 12, 4, 5, 10, 11, 0, 0, 0, 4, 13, 3]}, "mean_frequency_cm-1": 186, "mean_frequency_by_element_cm-1": {"Y": 132, "Mg": 216, "O": 318}, "debye_temperature_of_the_mean_frequency_K": 357, "widest_gap_cm-1": 79, "branch_groups": [{"branches": 12, "range_cm-1": [0, 226], "kinetic_energy_percent": {"Y": 74, "Mg": 25}}, {"branches": 3, "range_cm-1": [305, 355], "kinetic_energy_percent": {"O": 94}}], "zero_point_energy_meV_per_atom": 34.6, "vibrational_free_energy_meV_per_atom": {"50 K": 34, "100 K": 31, "200 K": 14, "298 K": -14, "600 K": -141, "1000 K": -369}, "vibrational_entropy_J_per_K_mol_atoms": {"50 K": 2.8, "100 K": 9.9, "200 K": 22.6, "298 K": 31.4, "600 K": 48.2, "1000 K": 60.7}, "isochoric_heat_capacity_J_per_K_mol_atoms": {"50 K": 6.3, "100 K": 14.6, "200 K": 21.2, "298 K": 23.1, "600 K": 24.5, "1000 K": 24.8}, "isochoric_specific_heat_at_298_K_J_per_g_K": 0.376, "mean_on_site_force_constant_N_per_m": {"Y": 102, "Mg": 68, "O": 98}, "rms_displacement_along_one_axis_at_298_K_Å": {"Y": 0.085, "Mg": 0.092, "O": 0.084}, "rms_displacement_along_one_axis_at_0_K_Å": {"Y": 0.041, "Mg": 0.058, "O": 0.059}}, "ground_state": {"method": "r²SCAN", "program": "dft", "energy_above_hull_meV_per_atom": 28, "magnetic_order": "none"}, "notes_on_the_results": {"notes": ["The zone's boundary is listed only where a wave doubles the cell. The softest mode there has 100% of its kinetic energy on Y. Y moves furthest."]}, "run_times": {"this_property": ["r²SCAN single point (5 atoms, 864 k-points): 4 s on 4 vCPUs (AMD EPYC).", "r²SCAN single point, 15 runs: from 10 s (5 atoms, 864 k-points) to 99 s (20 atoms, 216 k-points) on 16 vCPUs, summing to 12 min.", "phonopy, phonon spectrum and thermal properties from given force constants (5 atoms): 2 s on 4 vCPUs (AMD EPYC).", "phonopy, phonon density of states from given force constants (5 atoms): 2 s on 4 vCPUs (AMD EPYC).", "phonopy, phonon dispersion from given force constants (5 atoms): 2 s on 4 vCPUs (AMD EPYC).", "Together these used 3.1 vCPU-hours."]}}